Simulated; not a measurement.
{"formula": "Y6ZnTe2", "space_group": "Pnma", "property": "electric field gradients and quadrupole couplings", "method": {"name": "r²SCAN+rVV10", "program": "dft", "known_error": "These runs use the DFT code's usual PAW data, as the ground state did."}, "notes": ["The gradients are for atoms at rest. Vzz is the tensor's principal value of largest size. A coupling is the size of eQVzz/h, for the isotope's tabulated quadrupole moment Q (Stone, IAEA, INDC(NDS)-0833, 2021). A site's number counts its element's sites in the structure's order.", "Spin–orbit coupling is left out, which can move the gradients at and beside Te. In our tests it moved some heavy elements' by next to nothing, and Bi's in Bi₂Se₃ by over half.", "The gradients are those of the magnetic state, whose order, uneven filling of the orbitals or slight distortion can give a site a gradient or an asymmetry that the structure's symmetry forbids. Where it makes a site's atoms differ, the largest is given. An NQR line leaves out the hyperfine field of that order, which would split it."], "caution": "Some of these results are doubtful; see the notes after them.", "values": {"sites": {"Y1": {"Vzz_1e21_V_per_m2": -1.23, "asymmetry": 0.52}, "Y2": {"Vzz_1e21_V_per_m2": 7.56, "asymmetry": 0.17}, "Y3": {"Vzz_1e21_V_per_m2": -2.08, "asymmetry": 0.03}, "Y4": {"Vzz_1e21_V_per_m2": 4.16, "asymmetry": 0.35}, "Y5": {"Vzz_1e21_V_per_m2": -3.46, "asymmetry": 0.2}, "Y6": {"Vzz_1e21_V_per_m2": -3.96, "asymmetry": 0.2}, "Zn": {"Vzz_1e21_V_per_m2": 2.56, "asymmetry": 0.8, "Vzz_axis": "along b", "isotope": "67Zn", "quadrupole_coupling_size_MHz": 7.54, "highest_NQR_line_MHz": 2.06}, "Te1": {"Vzz_1e21_V_per_m2": -4.18, "asymmetry": 0.94}, "Te2": {"Vzz_1e21_V_per_m2": 7.66, "asymmetry": 0.07}}}, "structure": {"cell": {"a": 21.583, "b": 4.092, "c": 11.593}, "sites": [["Y", "4c", 0.0046, 0.25, 0.1136], ["Y", "4c", 0.1114, 0.25, 0.8144], ["Y", "4c", 0.1575, 0.25, 0.5284], ["Y", "4c", 0.265, 0.25, 0.2465], ["Y", "4c", 0.3572, 0.25, 0.5663], ["Y", "4c", 0.4744, 0.25, 0.8781], ["Zn", "4c", 0.4235, 0.25, 0.1364], ["Te", "4c", 0.123, 0.25, 0.2695], ["Te", "4c", 0.2378, 0.25, 0.9611]], "relaxed_in": "r²SCAN+rVV10", "starting_structure": "a guess, made by putting other elements into another crystal's structure, and relaxing or resizing it with learned potentials"}, "ground_state": {"method": "r²SCAN+rVV10", "program": "dft", "energy_above_hull_meV_per_atom": 0, "magnetic_order": "ferrimagnetic", "kind_of_order_is_decided_in_this_method": false}, "notes_on_the_results": {"notes": ["At Y1, Y2, Y3, Y4, Y5, Y6, Te1 and Te2, a coarser mesh of k-points may change the gradient by up to a quarter, or by 0.04 × 10²¹ V/m² where it is small.", "Where the asymmetry is near 1, Vzz's sign and axis say little.", "The remaining notes are on the crystal's structure and ground state.", "Learned potentials relaxed some other structures of this formula and put them higher, and DFT didn't calculate them, so one may still be lower.", "The magnetic order is undecided, since the lowest states are too close to rank with confidence. DFT often gives a metal weak moments that the real one lacks, so this one's may not be real."]}, "run_times": {"this_property": ["r²SCAN+rVV10 single point with electric field gradients (36 atoms, 108 k-points, spin-polarised): 9.1 min on 16 vCPUs (Intel Xeon).", "r²SCAN+rVV10 single point with electric field gradients on a coarser k-mesh as a check (36 atoms, 60 k-points, spin-polarised): 4.3 min on 16 vCPUs (Intel Xeon).", "Together these used 3.6 vCPU-hours."]}}